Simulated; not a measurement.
{"formula": "BaTiO3", "space_group": "Pm-3m", "property": "the elastic constants, and the bulk, shear and Young's moduli", "method": {"name": "small strains, starting from the crystal as relaxed in BLYP", "program": "our DFT code", "run_in": "BLYP", "as_run": ["Our DFT code strained the relaxed crystal, in BLYP."], "in_general": "The cell is strained slightly along each independent direction, its atoms are relaxed, and the elastic constants are read from the stresses, in the ground state's own method and magnetic order. The moduli are Hill's means for a dense polycrystal at 0 K. They say how a perfect crystal gives at first, and nothing of when it yields or breaks. Our DFT code, VASP or ABINIT gives the forces and stresses, and our own scripts fit the constants to them. Outside our DFT code they also relax the atoms, and they correct VASP's stress for its cutoff."}, "notes": ["Our DFT code strained the relaxed crystal, in BLYP."], "values": {"bulk_modulus_in_GPa": 152, "shear_modulus_in_GPa": 99, "Young's_modulus_in_GPa": 244}, "structure": {"cell": {"a": 4.064}, "sites": [["Ba", "1a", 0, 0, 0], ["Ti", "1b", 0.5, 0.5, 0.5], ["O", "3c", 0, 0.5, 0.5]], "relaxed_in": "BLYP", "starting_structure": "a calculated one from the Materials Project"}, "notes_on_the_results": {"notes": ["Elastic constants in GPa (atoms relaxed under strains of about 1%): C₁₁ = 257, C₁₂ = 99.6, C₄₄ = 115.", "A polycrystal, by Hill's mean: bulk modulus 152 GPa, shear modulus 98.9 GPa, Young's modulus 244 GPa, Poisson's ratio 0.23."]}, "run_times": {"this_calculation": ["Our DFT code, BLYP relaxation in a fixed cell for the elastic constants, 2 runs (5 atoms, 256 k-points, 1 step): 2 s each on 4 vCPUs (AMD EPYC)."]}}